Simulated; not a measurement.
{"formula": "AgMgZnF6", "space_group": "C2/c", "property": "magnetic ground state among collinear orders", "method": {"name": "r²SCAN", "program": "dft", "known_error": "On insulators without a U in our tests, it told rightly whether a magnet has a net moment or is an antiferromagnet in 124 of 135, missed measured ordered moments by 0.4 μB on average, and gave an order to 9 of 22 that really have none. Its competing phases and elements may have used one too. Put on one zero, their energies agreed within 0.13 meV per atom in nine of ten, but about one magnetic run in fifty ended in another state."}, "notes": ["The moments are spins alone, and a site's is that within a sphere whose radius is about 0.4 of its atom's shortest bond.", "A label such as F2 counts that element's sites, in the structure's order."], "caution": "Some of these results are doubtful; see the notes after them.", "structure": {"cell": {"a": 5.16, "b": 9.247, "c": 9.407, "beta": 91.7}, "sites": [["Ag", "4a", 0, 0, 0], ["Mg", "4e", 0, 0.3504, 0.25], ["Zn", "4e", 0, 0.6827, 0.25], ["F", "8f", 0.1575, 0.4879, 0.8629], ["F", "8f", 0.1826, 0.1537, 0.869], ["F", "8f", 0.1876, 0.2019, 0.3577]], "relaxed_in": "r²SCAN", "starting_structure": "a calculated one from the Alexandria database"}, "values": {"magnetic_order": "antiferromagnetic", "kind_of_order_is_decided_in_this_method": true, "net_moment_μB_per_formula_unit": 0.0, "site_moments_μB": {"Ag": [0.6, -0.6], "F2": [0.09, -0.09], "F1": [0.07, -0.07]}, "list_of_orders_from_another_structure_or_filling": [{"order": "parallel spins", "energy_meV_per_magnetic_atom": 0}, {"order": "spins opposed in half of the Ag–Ag pairs at 4.66 Å and 2/3 at 5.24 Å", "energy_meV_per_magnetic_atom": 12.0}, {"order": "the ground state's order (spins opposed in all of the Ag–Ag pairs at 4.66 Å and 2/3 at 5.24 Å)", "energy_meV_per_magnetic_atom": 18.9}, {"order": "spins opposed in half of the Ag–Ag pairs at 4.66 Å and none at 5.24 Å", "energy_meV_per_magnetic_atom": 21}]}, "ground_state": {"method": "r²SCAN", "program": "dft", "energy_above_hull_meV_per_atom": 47}, "notes_on_the_results": {"notes": ["By their coarse meshes of k-points, the list's energies can be several meV off.", "The runs in the list of orders had another structure, spin state or filling of the orbitals than the ground state, so their energies don't measure the coupling of its spins.", "The crystal's relaxation began in space group P-31c with 18 atoms in the primitive cell, and didn't keep that symmetry.", "Spins are opposed in all of the Ag–Ag pairs at 4.70 Å and in none at 5.16 Å. The spins form alternating (011) layers, 3.3 Å apart.", "This is the lowest state found from 13 collinear starts. The list's distances and energies, per Ag, are from rougher runs with fewer k-points, on the structure to which parallel spins first relaxed. With the two compared states relaxed and with the full k-points, this state lies 2.9 meV per Ag below parallel spins. The list leaves out further states, from +23 up.", "This order ends lower than in the list, after a relaxation that strains the crystal by up to 2.2% and shifts atoms by up to 0.24 Å.", "Parallel spins gain 178 meV per Ag on leaving the crystal's symmetry, under which the electrons share a degenerate level's orbitals equally. That comes from filling some of those orbitals rather than others, together with the distortion, and mostly from the filling if the atoms hardly move. The comparison of the orders allows for it.", "Without a U, the gap in r²SCAN of a compound with moments on an open d shell can be several times too narrow."]}}